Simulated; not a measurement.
{"formula": "SrTe", "space_group": "Fm-3m", "property": "relaxed structure and ground state", "method": {"name": "vdW-DF-cx", "program": "VASP 6.6.1", "in_general": "The crystal is relaxed with density functional theory in VASP, a plane-wave PAW code, using vdW-DF-cx, a nonlocal van der Waals functional, with spin. DFT starts from a learned potential's guess (PET-MAD or PET-OMat) where that lies near the starting structure, and from the starting structure too where the guess goes far. A few collinear magnetic orders are tried wherever a moment survives, and the relaxation keeps the starting symmetry unless such an order lowers it. All this is at 0 K, for perfectly ordered crystals, without zero-point energy, spin–orbit coupling or a Hubbard U. VASP gives the energies, forces and stresses, and our own optimiser moves the atoms and the cell, with the stress corrected for the finite cutoff.", "caveats": ["Spin–orbit coupling, which is left out, may narrow this gap. In our tests on 257 tellurides, pooled over methods from PBE and r²SCAN to hybrids and G₀W₀, it took 0.2 eV off the gap in the median, and up to 0.6."]}, "structure": {"cell": {"a": 6.628}, "sites": [["Sr", "4a", 0, 0, 0], ["Te", "4b", 0.5, 0.5, 0.5]], "relaxed_in": "vdW-DF-cx", "starting_structure": "a calculated one from the Materials Project", "before_relaxation": {"space_group": "Fm-3m", "cell": {"a": 6.712}, "sites": [["Sr", "4a", 0, 0, 0], ["Te", "4b", 0.5, 0.5, 0.5]]}}, "values": {"volume_Å3_per_atom": 36.4, "density_g_per_cm3": 4.91, "formation_energy_eV_per_atom": -1.787, "band_gap_eV": 1.66, "least_direct_gap_eV": 2.41, "magnetic_order": "none"}, "notes_on_the_results": {"notes": ["Relaxed SrTe: space group Fm-3m, 2 atoms in the primitive cell, 36.40 Å³ per atom, 4.91 g/cm³", "Neighbours: Sr has 6 Te at 3.31 Å [SrTe₆ octahedron]. Te has 6 Sr at 3.31 Å.", "Formation energy: −1.787 eV per atom, from fcc Sr (space group Fm-3m) and trigonal Te (space group P3_121).", "Magnetism: no moments survive from a start with parallel spins.", "Band gap (vdW-DF-cx): 1.66 eV, indirect, from Γ to X. The least direct gap is 2.41 eV, at X. Spin–orbit coupling, which is left out, may narrow this gap. In our tests on 257 tellurides, pooled over methods from PBE and r²SCAN to hybrids and G₀W₀, it took 0.2 eV off the gap in the median, and up to 0.6."]}, "run_times": {"this_calculation": ["VASP, vdW-DF-cx single point (2 atoms, 4×4×4 k-mesh, spin-polarised, light settings): 11 s on 16 vCPUs (Intel Xeon).", "The learned potential PET-OMat, finite-difference Hessian to precondition DFT's relaxation, 2 runs (2 atoms): 10 to 11 s each on 4 vCPUs (AMD EPYC).", "VASP, vdW-DF-cx relaxation, 2 runs (2 atoms, 3 steps): 34 s (4×4×4 k-mesh) and 42 s (7×7×7 k-mesh) on 16 vCPUs (Intel Xeon).", "VASP, vdW-DF-cx single point with band energies (2 atoms, 5×5×5 k-mesh, bands at 66 k-points): 30 s on 16 vCPUs (AMD EPYC).", "Together these used 33 vCPU-minutes."]}}